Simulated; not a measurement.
{"material": "amorphous ZrO₂", "defect": "Fe in place of Zr", "method": "These results are calculated by density functional theory, in the hybrid HSE06 unless a key names another functional. The film is modelled by 6 periodic cells, with no surface, which were chosen from 12 for a low energy and a wide gap. First the learned potential PET-MAD-S 1.6 quenched them from the melt at about 70 K/ps, with springs to keep hot anions from pairing. r²SCAN then aged each by keeping whichever of over 100 local disturbances lowered it, and r²SCAN+rVV10 relaxed it to zero stress. Plain r²SCAN then relaxed its atoms once more. Each site is a random Zr atom of a cell. The film only relaxes about the defect, and isn't melted or annealed with it, so an impurity that was there during growth may be bonded otherwise. Our plane-wave PAW DFT code relaxed each charge at fixed volume and spin, first in r²SCAN (500 eV) from distorted starts and from the neighbouring charges' structures, and then in HSE06 (450 eV) from the best of those, at Γ. Spin–orbit coupling and zero-point motion are left out. Charged cells have Kumagai and Oba's correction, and vertical levels that of Gake et al., both in our own code, with the film's dielectric constants from perturbation theory in r²SCAN, at Γ in one to three of its cells.", "known_error": "In our tests, mostly on vacancies, H and main-group guests in oxides and nitrides, a site's thermodynamic level in HSE06 moved by 0.05 eV in VASP at the same structures (root mean square), by 0.2 in a cell four times as large, and by 0.2 with 60% more starts, which moved a mean of six sites by 0.1. Most hardly moved, and a few by 1 eV or more. Those starts moved HSE06's vertical levels by 0.4 eV, and formation energies in both HSE06 and r²SCAN by 0.2, apart from two sites in Si₃N₄. Where we compared them, HSE06's gaps of such cells lay from about 1.5 eV under measured ones (SiO₂ and AlN) to about 1 over (Nb₂O₅), so whether a level near an edge is in a real film's gap isn't settled.", "check_against_measurements": "In HSE06, eleven vertical levels in amorphous oxides were 0.9 eV from measured absorption, photoemission and detrapping energies (root mean square), which misses our bar of 0.6, though an absorption also has the attraction that these leave out. The error in a change was 1.2 eV, against 2.1 for predicting none. HSE06's thermodynamic levels in two silicate glasses failed against redox potentials in melts: under 80% of pairs were in order, and changes were worse than predicting none. A melt compensates each charge and these cells don't, and the errors follow the defect's charge, by about 1 eV for each unit.", "definitions": "A level is the Fermi level at which two relaxed charges are equal in energy, whatever barrier lies between them. A vertical level keeps the atoms of its first charge, and has no attraction between electron and hole. Each method's edges are its own highest filled and lowest empty levels of the same cell with nothing added. They can be tail states, and they and the film's own traps can lie on the miscoordinated atoms that a fast quench leaves. U is the level at which a charge gains an electron less that at which it loses one. It is given only at sites where every carrier is on or beside the defect, and the spin on the Fe changes in both steps with no bond between anions made or broken, so its mean needn't be the difference of the mean levels. A carrier counts as spread if under about half of it lies in a sphere of 15 atoms' volume. So small a cell can't hold a shallow, hydrogen-like state. A state with no unpaired electron is spin-restricted. Each method has its own state of each charge, which is the lowest that it found, except that one with a spread carrier has to be 0.7 eV lower to count, and one with a carrier trapped elsewhere 0.5 eV. Charges that weren't tried can be lower, as the film itself can trap further carriers. A bond is any contact within 0.45 Å of the covalent radii's sum that no third atom bridges at over 80°. Formation energies have the Fermi level at the method's own valence edge, and exchange atoms with bcc Fe and ω-Zr. They leave out what the glass itself gained, where undoing the defect shows a gain. If the Fe held all the change, its formal valence would be the charge plus 4. An atom's spin or share is that in its Voronoi cell.", "charges_tried": ["+1", "0", "−1", "−2", "−3"], "site": "4 of 6", "place_angstrom": [10.69, 7.28, 1.55], "bonds_of_the_Zr_that_was_there_in_r2scan": "O at 2.01, O at 2.01, O at 2.07, O at 2.20, O at 2.21, O at 2.22, O at 2.48 Å", "the_host_cells_atoms_by_number_of_bonds_in_r2scan": {"O": {"2": 1, "3": 39, "4": 31, "5": 1}, "Zr": {"5": 1, "6": 10, "7": 18, "8": 6, "9": 1}}, "structure_before_relaxing_made_from_the_r2scan_host": {"lattice_angstrom": [[11.041, -0.107, 0.122], [-0.105, 10.782, 0.028], [0.122, 0.026, 10.953]], "positions_angstrom": {"O1": [5.51, 8.08, 8.32], "O2": [8.86, 9.59, 6.84], "O3": [7.61, 2.28, 3.08], "O4": [1.16, 2.98, 8.62], "O5": [11.15, 0.5, 3.02], "O6": [10.38, 8.75, 3.16], "O7": [1.52, 3.02, 2.98], "O8": [6.47, 6.99, 5.69], "O9": [3.62, 4.67, 4.07], "O10": [1.68, 5.75, 6.64], "O11": [10.13, 2.62, 3.97], "O12": [0.01, 10.02, 5.31], "O13": [8.97, 2.96, 6.81], "O14": [3.44, 6.19, 1.74], "O15": [5.95, 10.81, 1.0], "O16": [10.96, 1.45, 0.61], "O17": [1.36, 7.7, 2.43], "O18": [6.65, 10.37, 7.87], "O19": [3.98, 9.47, 10.57], "O20": [6.3, 4.5, 7.44], "O21": [0.98, 7.93, 10.6], "O22": [0.72, 5.46, 1.34], "O23": [4.55, 5.43, 10.55], "O24": [4.47, 9.23, 6.11], "O25": [5.47, 8.26, 1.84], "O26": [9.02, 11.32, 9.09], "O27": [6.74, 1.75, 6.03], "O28": [7.2, 5.17, 1.77], "O29": [3.93, 6.95, 5.13], "O30": [5.68, 6.32, 3.46], "O31": [2.52, 0.99, 10.52], "O32": [7.64, -1.32, 10.39], "O33": [5.76, 2.84, 0.75], "O34": [9.82, 8.29, 8.94], "O35": [1.56, 7.88, 5.03], "O36": [2.75, 9.08, 8.3], "O37": [1.91, 10.08, 1.52], "O38": [4.08, 3.5, 6.29], "O39": [7.22, 4.72, 9.86], "O40": [0.88, 5.55, 4.19], "O41": [8.94, 8.22, 0.98], "O42": [7.56, 8.13, 3.37], "O43": [6.88, 9.59, 5.28], "O44": [6.84, 4.45, 4.73], "O45": [9.06, 0.79, 5.12], "O46": [0.67, 7.89, 7.31], "O47": [8.34, 10.53, 2.71], "O48": [5.5, -0.41, 3.36], "O49": [9.83, 6.15, 10.54], "O50": [5.21, 0.97, 9.47], "O51": [3.99, 3.34, 8.91], "O52": [4.86, 1.91, 4.15], "O53": [9.47, 3.35, 9.7], "O54": [9.57, 6.08, 2.7], "O55": [1.84, 5.56, 9.3], "O56": [7.26, 2.23, 8.6], "O57": [9.19, 7.46, 5.36], "O58": [6.47, 7.07, 10.67], "O59": [8.13, 1.59, 0.54], "O60": [2.18, 0.72, 4.27], "O61": [10.13, 5.5, 7.65], "O62": [3.83, 1.21, 1.72], "O63": [4.37, 0.84, 7.04], "O64": [9.39, 4.86, 4.84], "O65": [3.43, 8.74, 3.34], "O66": [2.5, 3.34, 0.59], "O67": [1.54, 2.87, 5.88], "O68": [10.7, 0.94, 7.19], "O69": [9.55, 3.51, 1.63], "O70": [7.68, 6.7, 8.24], "O71": [0.52, 10.59, 9.18], "O72": [4.08, 5.98, 7.49], "Zr73": [10.72, 9.62, 7.65], "Zr74": [2.8, 7.58, 6.77], "Zr75": [7.3, 9.25, 1.59], "Zr76": [3.0, 2.78, 4.47], "Zr77": [8.45, 4.33, 8.25], "Zr78": [0.15, 6.69, 9.0], "Zr79": [5.44, 2.51, 7.7], "Zr80": [7.26, 0.61, 10.04], "Zr81": [8.38, 7.53, 10.12], "Zr82": [1.66, 1.44, 1.62], "Zr83": [7.89, 3.7, 0.48], "Zr84": [10.78, 4.38, 3.03], "Zr85": [10.85, 1.71, 9.5], "Zr86": [5.32, 11.05, 5.41], "Zr87": [4.04, 9.83, 1.67], "Zr88": [5.87, 1.57, 2.38], "Zr89": [5.1, 5.24, 5.52], "Zr90": [5.41, 8.26, 4.19], "Zr91": [10.85, 6.29, 5.84], "Zr92": [1.23, 9.45, 3.61], "Zr93": [1.96, 9.71, 10.28], "Zr94": [7.88, 6.15, 3.91], "Zr95": [2.4, 4.1, 7.58], "Zr96": [9.0, 9.47, 4.52], "Zr97": [2.4, 5.25, 0.23], "Zr98": [5.48, 6.19, 1.32], "Zr99": [2.59, 6.54, 3.58], "Zr100": [8.26, 3.01, 4.91], "Zr101": [0.26, 1.38, 5.06], "Zr102": [9.49, 1.45, 2.2], "Zr103": [7.15, 8.35, 7.05], "Zr104": [4.1, 2.28, 10.67], "Zr105": [8.44, 0.9, 7.16], "Zr106": [4.62, 9.93, 8.41], "Zr107": [5.67, 6.0, 8.92], "Fe108": [10.69, 7.28, 1.55]}}, "gap_in_hse06_ev": 4.98, "gap_in_r2scan_ev": 3.82, "levels": [{"charges": "+1/0", "above_valence_edge_in_hse06_ev": 1.95, "below_conduction_edge_in_hse06_ev": 3.03, "above_valence_edge_in_r2scan_ev": 0.46}, {"charges": "0/−1", "above_valence_edge_in_hse06_ev": 1.16, "below_conduction_edge_in_hse06_ev": 3.82, "above_valence_edge_in_r2scan_ev": 1.06}, {"charges": "−1/−2", "above_valence_edge_in_hse06_ev": 3.42, "below_conduction_edge_in_hse06_ev": 1.56, "above_valence_edge_in_r2scan_ev": 2.99}, {"charges": "−2/−3", "above_valence_edge_in_hse06_ev": 4.72, "below_conduction_edge_in_hse06_ev": 0.26, "above_valence_edge_in_r2scan_ev": 3.89, "notes_on_hse06": ["Here a carrier lies mainly on the film's atoms beyond the defect's first neighbours at charge −3, in a trap that the film has anyway or that the defect made."]}, {"charges": "+1/−1", "above_valence_edge_in_hse06_ev": 1.55, "below_conduction_edge_in_hse06_ev": 3.43, "above_valence_edge_in_r2scan_ev": 0.76}], "vertical_levels": [{"from_charge": "+1", "to_charge": "0", "above_valence_edge_in_hse06_ev": 4.12, "below_conduction_edge_in_hse06_ev": 0.86}, {"from_charge": "0", "to_charge": "+1", "above_valence_edge_in_hse06_ev": -0.31, "below_conduction_edge_in_hse06_ev": 5.29, "notes_on_hse06": ["Here it lies within the valence band."]}, {"from_charge": "0", "to_charge": "−1", "above_valence_edge_in_hse06_ev": 2.43, "below_conduction_edge_in_hse06_ev": 2.54}, {"from_charge": "−1", "to_charge": "0", "above_valence_edge_in_hse06_ev": 0.21, "below_conduction_edge_in_hse06_ev": 4.77}, {"from_charge": "−1", "to_charge": "−2", "above_valence_edge_in_hse06_ev": 4.42, "below_conduction_edge_in_hse06_ev": 0.56}, {"from_charge": "−2", "to_charge": "−1", "above_valence_edge_in_hse06_ev": 2.38, "below_conduction_edge_in_hse06_ev": 2.6}], "u_by_charge_in_hse06_ev": {"−1": 2.26}, "states_in_hse06": [{"charge": "+1", "unpaired_electrons": 5, "carriers": "on or beside the defect", "lowest_of_the_charges_tried_at_fermi_levels": "below 1.55 eV", "formation_energy_in_r2scan_ev": 7.13, "correction_included_in_hse06_ev": -0.03, "bonds_of_the_added_Fe": "O at 1.94, O at 1.94, O at 1.99, O at 2.02, O at 2.08, O at 2.21 Å", "new_bonds_between_anions": ["O6–O17 at 1.43 Å"], "atoms_with_most_spin": [{"atom": "Fe108", "spin": 4.27}, {"atom": "O54", "spin": 0.14, "from_the_added_atom_angstrom": 1.9, "bonds": "Fe at 1.94, Zr at 2.03, Zr at 2.06 Å"}, {"atom": "O41", "spin": 0.12, "from_the_added_atom_angstrom": 1.9, "bonds": "Fe at 1.94, Zr at 2.02, Zr at 2.06 Å"}, {"atom": "O17", "spin": 0.1, "from_the_added_atom_angstrom": 2.0, "bonds": "O at 1.44, Fe at 1.99, Zr at 2.26, Zr at 2.69 Å"}], "other_minima": [{"uncorrected_energy_over_this_in_hse06_ev": 1.13, "unpaired_electrons": 5, "carriers": "some trapped elsewhere in the film"}, {"uncorrected_energy_over_this_in_hse06_ev": 1.19, "unpaired_electrons": 5}, {"uncorrected_energy_over_this_in_hse06_ev": 1.25, "unpaired_electrons": 3}, {"uncorrected_energy_over_this_in_hse06_ev": 1.37, "unpaired_electrons": 5}, {"uncorrected_energy_over_this_in_hse06_ev": 1.42, "unpaired_electrons": 3}], "unpaired_electrons_tried_in_either_method": [1, 3, 5], "starts": {"HSE06": 7, "r²SCAN": 15}, "largest_force_ev_per_angstrom": 0.008, "relaxed_positions_of_atoms_that_moved_over_0.15_angstrom": {"O6": [10.67, 8.78, 3.11], "O14": [3.35, 6.33, 1.74], "O17": [0.54, 7.88, 2.53], "O47": [8.49, 10.43, 2.71], "O57": [9.31, 7.47, 5.22], "O65": [3.33, 8.67, 3.25], "Zr92": [1.38, 9.61, 3.71], "Zr103": [6.99, 8.44, 7.07], "Fe108": [10.5, 6.92, 1.22]}}, {"charge": "0", "unpaired_electrons": 4, "carriers": "on or beside the defect", "formation_energy_in_r2scan_ev": 7.59, "bonds_of_the_added_Fe": "O at 1.74, O at 1.80, O at 1.80, O at 1.81 Å", "atoms_with_most_spin": [{"atom": "Fe108", "spin": 3.49}, {"atom": "O54", "spin": 0.2, "from_the_added_atom_angstrom": 1.8, "bonds": "Fe at 1.80, Zr at 2.12, Zr at 2.17 Å"}, {"atom": "O6", "spin": 0.15, "from_the_added_atom_angstrom": 1.8, "bonds": "Fe at 1.81, Zr at 2.10, Zr at 2.10 Å"}], "other_minima": [{"uncorrected_energy_over_this_in_hse06_ev": 1.15, "unpaired_electrons": 4}], "unpaired_electrons_tried_in_either_method": [0, 2, 4], "starts": {"HSE06": 2, "r²SCAN": 15}, "largest_force_ev_per_angstrom": 0.021, "relaxed_positions_of_atoms_that_moved_over_0.15_angstrom": {"O6": [10.37, 8.9, 3.17], "O17": [1.14, 7.65, 2.39], "O22": [0.79, 5.27, 1.32], "O32": [7.8, -1.32, 10.47], "O41": [9.07, 8.08, 1.03], "O49": [9.67, 5.91, 10.14], "Fe108": [10.53, 7.57, 1.96]}}, {"charge": "−1", "unpaired_electrons": 5, "carriers": "on or beside the defect", "lowest_of_the_charges_tried_at_fermi_levels": "above 1.55 eV and below 3.42 eV", "formation_energy_in_r2scan_ev": 8.65, "correction_included_in_hse06_ev": 0.16, "bonds_of_the_added_Fe": "O at 1.88, O at 1.88, O at 1.94, O at 1.98, O at 2.43 Å", "atoms_with_most_spin": [{"atom": "Fe108", "spin": 4.25}, {"atom": "O54", "spin": 0.17, "from_the_added_atom_angstrom": 1.9, "bonds": "Fe at 1.88, Zr at 2.08, Zr at 2.08 Å"}, {"atom": "O17", "spin": 0.16, "from_the_added_atom_angstrom": 1.9, "bonds": "Fe at 1.88, Zr at 2.05, Zr at 2.12 Å"}, {"atom": "O6", "spin": 0.14, "from_the_added_atom_angstrom": 2.0, "bonds": "Fe at 1.98, Zr at 2.04, Zr at 2.05 Å"}], "unpaired_electrons_tried_in_either_method": [1, 3, 5], "starts": {"HSE06": 2, "r²SCAN": 13}, "largest_force_ev_per_angstrom": 0.034, "relaxed_positions_of_atoms_that_moved_over_0.15_angstrom": {"O28": [7.08, 5.05, 1.65], "O41": [9.01, 8.07, 0.98], "O49": [9.65, 5.91, 10.13], "Zr77": [8.57, 4.41, 8.3], "Zr94": [7.93, 6.22, 4.07], "Fe108": [10.6, 7.4, 1.86]}}, {"charge": "−2", "unpaired_electrons": 4, "carriers": "on or beside the defect", "lowest_of_the_charges_tried_at_fermi_levels": "above 3.42 eV and below 4.72 eV", "formation_energy_in_r2scan_ev": 11.64, "correction_included_in_hse06_ev": 0.48, "bonds_of_the_added_Fe": "O at 1.92, O at 1.99, O at 2.06, O at 2.15, O at 2.42 Å", "atoms_with_most_spin": [{"atom": "Fe108", "spin": 3.68}], "unpaired_electrons_tried_in_either_method": [0, 2, 4], "starts": {"HSE06": 1, "r²SCAN": 13}, "largest_force_ev_per_angstrom": 0.017, "relaxed_positions_of_atoms_that_moved_over_0.15_angstrom": {"O6": [10.35, 8.79, 3.36], "O28": [6.95, 4.94, 1.57], "O33": [5.78, 2.65, 0.63], "O41": [8.91, 8.02, 1.0], "O49": [9.64, 5.91, 10.13], "O54": [9.36, 6.07, 2.75], "Zr77": [8.57, 4.44, 8.29], "Zr83": [7.81, 3.62, 0.38], "Zr84": [10.63, 4.53, 2.93], "Zr94": [7.93, 6.25, 4.14], "Fe108": [10.63, 7.36, 1.77]}}, {"charge": "−3", "unpaired_electrons": 5, "carriers": "some trapped elsewhere in the film", "lowest_of_the_charges_tried_at_fermi_levels": "above 4.72 eV", "formation_energy_in_r2scan_ev": 15.52, "correction_included_in_hse06_ev": 0.9, "bonds_of_the_added_Fe": "O at 1.92, O at 1.98, O at 2.04, O at 2.14, O at 2.43 Å", "atoms_with_most_spin": [{"atom": "Fe108", "spin": 3.67}, {"atom": "Zr106", "spin": 0.4, "from_the_added_atom_angstrom": 6.9, "bonds": "O at 2.06, O at 2.12, O at 2.16, O at 2.20, O at 2.24, O at 2.39, O at 2.43 Å"}, {"atom": "Zr93", "spin": 0.25, "from_the_added_atom_angstrom": 4.0, "bonds": "O at 2.03, O at 2.05, O at 2.07, O at 2.18, O at 2.20, O at 2.37 Å"}], "other_minima": [{"uncorrected_energy_over_this_in_hse06_ev": 0.0, "unpaired_electrons": 3}], "unpaired_electrons_tried_in_either_method": [1, 3, 5], "starts": {"HSE06": 4, "r²SCAN": 15}, "largest_force_ev_per_angstrom": 0.037, "relaxed_positions_of_atoms_that_moved_over_0.15_angstrom": {"O6": [10.35, 8.81, 3.34], "O21": [1.21, 7.79, 10.44], "O28": [6.97, 4.95, 1.57], "O33": [5.76, 2.71, 0.66], "O36": [2.74, 8.91, 8.26], "O41": [8.91, 8.01, 1.02], "O49": [9.68, 5.93, 10.16], "O54": [9.37, 6.05, 2.76], "O55": [1.81, 5.42, 9.23], "Zr77": [8.58, 4.41, 8.29], "Zr83": [7.81, 3.62, 0.38], "Zr84": [10.65, 4.51, 2.93], "Zr94": [7.93, 6.25, 4.15], "Fe108": [10.61, 7.35, 1.79]}}]}